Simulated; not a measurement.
{"series": "Cu in the voids of amorphous Ta–N", "what_changes": "the share of N", "about": "These values are gathered from the members' own records, and the series may have further members that aren't given here. A pair of members is compared in the methods that have both. The methods disagree on it if two put it in opposite orders, each by more than any stated margin, and it's otherwise too close to tell if one is within that margin. Signs are counted likewise. A percentage is null where the mean size is within the margin. Agreement between methods doesn't show that they're right.", "quantities": [{"quantity": "the mean solution energy of an extra atom that was put into a void, against its element, in eV", "methods_and_checks": ["Plane-wave PAW DFT, on paths that a learned potential proposed, in cells of 100 to 120 atoms that learned potentials quenched. The other methods are single points on them, and PBEsol's and RPBE's are scaled to their own volumes. This missed its check. It rests on three loose measurements of Cu's activation energy, with a mark of 25% on average. The last probably includes the energy of solution, and our mean top over the element is 58% under it. We found no value that we could use for amorphous Ta–N, Ta–Si–N, Ti–Si–N, W–N or a carbide. In 32 scored cases in metallic glasses the same barrier was on average 53% off, and too low in all. So these single hops' barriers and rates shouldn't be taken for those of long-range diffusion. No solution energy was checked. Sites differ, so in nitrides and carbides a case's mean solution energy has a standard error of about 0.24 eV (34% of its typical size), and its mean barrier one of 0.23 eV (18%). In other hosts those are 0.16 eV (26%) and 0.18 eV (16%)."], "members": [{"member": "amorphous Ta₄N", "r²SCAN": -0.25, "PBEsol": -0.33, "RPBE": -0.16}, {"member": "amorphous Ta₂N", "note": "In 1 of 6 places it took a host atom's site. Its record has doubts on 2 of 6 places.", "PBEsol": -0.12, "RPBE": 0.11}, {"member": "amorphous TaN", "PBEsol": 0.78, "RPBE": 1.17}, {"member": "amorphous Ta₄N₅", "note": "Its record has doubts on 2 of 6 places.", "PBEsol": 0.77, "RPBE": 1.14}]}, {"quantity": "the mean barrier of the lowest single hop that was found from where it came to rest, in eV", "methods_and_checks": ["Plane-wave PAW DFT, on paths that a learned potential proposed, in cells of 100 to 120 atoms that learned potentials quenched. The other methods are single points on them, and PBEsol's and RPBE's are scaled to their own volumes. This missed its check. It rests on three loose measurements of Cu's activation energy, with a mark of 25% on average. The last probably includes the energy of solution, and our mean top over the element is 58% under it. We found no value that we could use for amorphous Ta–N, Ta–Si–N, Ti–Si–N, W–N or a carbide. In 32 scored cases in metallic glasses the same barrier was on average 53% off, and too low in all. So these single hops' barriers and rates shouldn't be taken for those of long-range diffusion. No solution energy was checked. Sites differ, so in nitrides and carbides a case's mean solution energy has a standard error of about 0.24 eV (34% of its typical size), and its mean barrier one of 0.23 eV (18%). In other hosts those are 0.16 eV (26%) and 0.18 eV (16%)."], "members": [{"member": "amorphous Ta₄N", "r²SCAN": 2.08, "PBEsol": 2.04, "RPBE": 1.93}, {"member": "amorphous Ta₂N", "note": "In 1 of 6 places it took a host atom's site. Its record has doubts on 2 of 6 places.", "r²SCAN": 1.77, "PBEsol": 1.82, "RPBE": 1.66}, {"member": "amorphous TaN", "r²SCAN": 1.7, "PBEsol": 1.71, "RPBE": 1.5}, {"member": "amorphous Ta₄N₅", "note": "Its record has doubts on 2 of 6 places.", "r²SCAN": 1.07, "PBEsol": 0.93, "RPBE": 0.95}], "agreement": {"margin": 0.05, "all methods": {"on_each_member's_sign": {"agree": 4, "disagree": 0}, "on_each_pair's_order": {"agree": 6, "disagree": 0}}, "PBEsol against r²SCAN": {"on_each_member's_sign": {"agree": 4, "disagree": 0}, "on_each_pair's_order": {"agree": 6, "disagree": 0}, "mean_difference": -0.03, "mean_absolute_difference_as_percent_of_the_mean_size": 3.6, "mean_absolute_difference_in_changes_between_members_as_percent_of_their_mean_size": 20.0}, "RPBE against r²SCAN": {"on_each_member's_sign": {"agree": 4, "disagree": 0}, "on_each_pair's_order": {"agree": 6, "disagree": 0}, "mean_difference": -0.145, "mean_absolute_difference_as_percent_of_the_mean_size": 8.8, "mean_absolute_difference_in_changes_between_members_as_percent_of_their_mean_size": 9.7}}}, {"quantity": "the mean energy at that hop's top, against the guest's element, in eV", "methods_and_checks": ["Plane-wave PAW DFT, on paths that a learned potential proposed, in cells of 100 to 120 atoms that learned potentials quenched. The other methods are single points on them, and PBEsol's and RPBE's are scaled to their own volumes. This missed its check. It rests on three loose measurements of Cu's activation energy, with a mark of 25% on average. The last probably includes the energy of solution, and our mean top over the element is 58% under it. We found no value that we could use for amorphous Ta–N, Ta–Si–N, Ti–Si–N, W–N or a carbide. In 32 scored cases in metallic glasses the same barrier was on average 53% off, and too low in all. So these single hops' barriers and rates shouldn't be taken for those of long-range diffusion. No solution energy was checked. Sites differ, so in nitrides and carbides a case's mean solution energy has a standard error of about 0.24 eV (34% of its typical size), and its mean barrier one of 0.23 eV (18%). In other hosts those are 0.16 eV (26%) and 0.18 eV (16%)."], "members": [{"member": "amorphous Ta₄N", "r²SCAN": 1.83, "PBEsol": 1.71, "RPBE": 1.77}, {"member": "amorphous Ta₂N", "note": "In 1 of 6 places it took a host atom's site. Its record has doubts on 2 of 6 places.", "r²SCAN": 1.83, "PBEsol": 1.7, "RPBE": 1.77}, {"member": "amorphous TaN", "r²SCAN": 2.78, "PBEsol": 2.49, "RPBE": 2.66}, {"member": "amorphous Ta₄N₅", "note": "Its record has doubts on 2 of 6 places.", "r²SCAN": 2.08, "PBEsol": 1.7, "RPBE": 2.1}], "agreement": {"margin": 0.05, "all methods": {"on_each_member's_sign": {"agree": 4, "disagree": 0}, "on_each_pair's_order": {"agree": 3, "disagree": 0, "too_close_to_tell": 3}}, "PBEsol against r²SCAN": {"on_each_member's_sign": {"agree": 4, "disagree": 0}, "on_each_pair's_order": {"agree": 3, "disagree": 0, "too_close_to_tell": 3}, "mean_difference": -0.23, "mean_absolute_difference_as_percent_of_the_mean_size": 10.8, "mean_absolute_difference_in_changes_between_members_as_percent_of_their_mean_size": 30.3}, "RPBE against r²SCAN": {"on_each_member's_sign": {"agree": 4, "disagree": 0}, "on_each_pair's_order": {"agree": 5, "disagree": 0, "too_close_to_tell": 1}, "mean_difference": -0.055, "mean_absolute_difference_as_percent_of_the_mean_size": 3.1, "mean_absolute_difference_in_changes_between_members_as_percent_of_their_mean_size": 13.5}}}]}